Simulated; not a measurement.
{"formula": "Ba2Pd6Sb", "space_group": "C2/m", "property": "Mössbauer parameters", "of": {"nucleus": "121Sb"}, "method": {"name": "r²SCAN", "program": "dft", "known_error": "In our tests its isomer shifts missed 16 measured ones by 0.5 mm/s on average, and its quadrupole couplings missed 83 measured ones of various elements, three of them Sb's, by 10% in the median."}, "notes": ["The parameters are for atoms at rest. Velocities are for the γ ray of 37.13 keV. The coupling is eQVzz, for the ground level's tabulated quadrupole moment Q of −543 mb (Stone, IAEA, INDC(NDS)-0833, 2021).", "The isomer shift is against InSb, from the density at the nucleus by a straight line that is fitted to the measured shifts of 16 sites. In our tests that line put InSb itself at +0.47 mm/s, and not at zero. How well it ranks similar crystals hasn't been tested.", "Spin–orbit coupling is left out, which can move the gradients at and beside Sb. In our tests it moved some heavy elements' by next to nothing, and Bi's in Bi₂Se₃ by over half."], "values": {"sites": {"Sb": {"isomer_shift_mm_per_s": 1.55, "quadrupole_coupling_mm_per_s": 0.98, "Vzz_1e21_V_per_m2": -2.23, "asymmetry": 0.72, "Vzz_axis": "towards a neighbouring Pd"}}}, "structure": {"cell": {"a": 10.49, "b": 5.952, "c": 6.393, "beta": 105.52}, "sites": [["Ba", "4i", 0.368, 0, 0.1853], ["Pd", "4i", 0.1167, 0, 0.6713], ["Pd", "8j", 0.1472, 0.2588, 0.3183], ["Sb", "2a", 0, 0, 0]], "relaxed_in": "r²SCAN", "starting_structure": "a calculated one from the Alexandria database"}, "ground_state": {"method": "r²SCAN", "program": "dft", "energy_above_hull_meV_per_atom": 75, "magnetic_order": "none"}, "notes_on_the_results": {"notes": ["By Löwdin's projections, Sb's valence shell holds 1.47 s and 3.32 p electrons, of which the p orbital along the axis of Vzz holds 1.12 electrons, and the two across it 1.10 each on average. These counts move charge from anions to cations, so they compare only between sites with like neighbours, and to about 0.03 electron. In our tests an imbalance of under 0.2 electron followed the gradient poorly. In a few test crystals an s electron was worth about −19 mm/s of shift, and a p electron +1."]}, "run_times": {"this_property": ["r²SCAN single point with electric field gradients, 2 runs (9 atoms): 21 s (1,080 k-points) and 62 s (2,156 k-points) on 16 vCPUs (Intel Xeon).", "r²SCAN single point (9 atoms, 480 k-points): 17 s on 16 vCPUs (Intel Xeon).", "Together these used 27 vCPU-minutes."]}}